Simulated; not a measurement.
{"fragment": "cyclo[C(CH3)CH2CH2CH2CH2]", "formula": "C6H11", "face": "Ru(0001)", "about": "Part of a network of reactions for the thermal atomic layer deposition of Ru on itself. The slab was cut from the crystal at rev-vdW-DF2's lattice (a = 2.711, c = 4.276 Å), and is 6.4 Å thick, with its lowest 50% of atoms held. In rev-vdW-DF2's tests of this slab with Cl, CO and an adatom, a finer k-mesh than the energies' moved an energy of adsorption by up to 0.01 eV (0.5%), a wider cell (where the site was the same) by 0.01 eV (0.6%), and more held layers by 0.07 eV (3.3%), where the percentages are of those energies' mean size.", "method": "Plane-wave PAW DFT. rev-vdW-DF2 made the structures and vibrations, from starts that learned potentials proposed, and r²SCAN+rVV10, optB88-vdW and RPBE are single points on those structures. optB88-vdW is close kin to rev-vdW-DF2, so their agreement shows little, and RPBE has no dispersion, so it binds large fragments too weakly. A star marks what is adsorbed. Each fragment is alone in its cell on a clean face, where a film that grows is crowded and rough. Energies are electronic, with no zero-point energy unless they say so. The slab is Ru64, with its lowest 32 atoms held, in a cell of 1.02 nm² by 25 Å, with a dipole correction. Its k-mesh is 2×2 shifted for structures and 3×3 shifted for energies, which are extrapolated from a Gaussian smearing of 0.2 eV. Each energy had a search for lower electronic states. rev-vdW-DF2's also tested for a magnet, and the other methods have spin only where it found one. Free molecules and solids were relaxed in rev-vdW-DF2 too, in cells and meshes of their own, and each method has one cutoff for them and the slab. Atoms count as bonded within 1.22 times the sum of their covalent radii plus 0.1 Å, and hollows of different stacking aren't told apart. Wavenumbers are with the slab held still, so by the reduced mass the stretch of a bond to one of its atoms is too low, by up to about half where that atom is much the lighter.", "search": "The learned potential PET-MAD relaxed 112 starts, which were made by docking it at random sites. It then tried 96 changes to the lowest. Another learned potential relaxed 144 more starts. DFT relaxed 5 of the proposed structures.", "known_errors": ["Against 9 binding energies of H, O and small molecules on Ru, Rh and Ir, derived from measurements, the mean absolute error was 0.33 eV (29% of the mean size) in rev-vdW-DF2, 0.49 (43%) in r²SCAN+rVV10, 0.33 (29%) in optB88-vdW and 0.29 (25%) in RPBE. In rev-vdW-DF2, all of them were too strong. RPBE's error is mostly that of NH₃ and two alkanes, which it binds too weakly or not at all. In rev-vdW-DF2, 7 differences between them of over 0.2 eV (0.61 on average) were 25% off, and 100% had the right sign. So rev-vdW-DF2 missed our pass mark (0.2 eV and 25%, with differences under 50% off and 85% right in sign). Trends between faces are barely tested. No measured case had a halogen, a precursor or a large ligand, or was on Mo or a compound.", "A random 75 early fragments were searched again, about three times as hard and from another seed. In rev-vdW-DF2 that found a state over 0.1 eV lower (3% of a mean formation energy) in 6 of them, by at most 0.8 eV. The larger ones among them had had about 50 to 65 starts on PET-MAD, where later ones have 112."], "first_starts_that_became_something_else_on_PET-MAD": {"cyclo[C(CH3)CH2CH2CH2CH]* + H*": 3}, "formation_energy_eV": {"reaction": "6 CH4(g) → cyclo[C(CH3)CH2CH2CH2CH2]* + 6.5 H2(g)", "rev-vdW-DF2": 3.86, "r²SCAN+rVV10": 4.18, "optB88-vdW": 3.89, "RPBE": 6.36, "range": "2.50 eV, 55% of their mean size (0.32 eV without RPBE)", "signs": "agree"}, "in_rev-vdW-DF2": {"bonded": "C to 1 Ru", "bonds_to_the_slab_Å": {"C5–Ru(s)": [2.19]}, "own_bonds_Å": {"C1–C5": 1.51, "C5–C6": 1.54, "C6–C9": 1.53, "C9–C12": 1.54, "C5–C15": 1.54, "C12–C15": 1.53}, "bader_charge_e": -0.21, "bader_charges_e": {"C1": -0.01, "C5": -0.12, "C6": 0.03, "C9": 0.03, "C12": 0.03, "C15": 0.02}, "work_function_eV": {"clean": 5.3, "with_it": 4.33}, "d_band_centre_of_the_bonded_atoms_when_clean_eV": -1.46, "largest_move_of_a_slab_atom_Å": 0.06, "wavenumbers_cm-1": "46 84 88 165 206 212 248 262 322 398 464 545 613 695 775 818 857 869 892 951 968 970 1015 1074 1103 1109 1121 1145 1171 1220 1243 1264 1281 1287 1362 1394 1396 1401 1415 1436 2589 2603 2654 2726 2765 2804 2842 2849 2855 2976 2990", "poses_and_their_eV_above_it_on_the_structures_mesh": [["C to 1 Ru", 0.0], ["C to 1 Ru; H to 1 Ru", 0.06], ["C to 1 Ru; H to 1 Ru (×2)", 0.08]], "structure_Å": "C1 0.00 0.00 2.53; H2 -0.04 0.20 3.62; H3 -0.91 0.54 2.13; H4 0.92 0.54 2.18; C5 0.01 -1.48 2.23; C6 1.19 -2.19 2.91; H7 1.31 -1.78 3.94; H8 2.17 -2.04 2.41; C9 0.78 -3.67 3.00; H10 1.19 -4.25 2.13; H11 1.21 -4.18 3.87; C12 -0.76 -3.67 2.98; H13 -1.21 -4.18 3.84; H14 -1.14 -4.28 2.10; C15 -1.18 -2.20 2.87; H16 -1.34 -1.79 3.88; H17 -2.15 -2.07 2.33; Ru(s) 0.06 -1.75 0.05"}, "run_times": ["a search for a fragment's poses with the learned potential PET-MAD (81 atoms): 347 s on 16 vCPUs (AMD EPYC).", "relaxations with a learned potential, and not DFT (81 atoms): 19 s on one shared H100.", "rev-vdW-DF2 relaxation of a slab, 6 runs (64 to 81 atoms): 29 to 208 s each on 16 vCPUs (AMD EPYC).", "rev-vdW-DF2 single point on a slab, with a search for lower electronic states, 3 runs (64 to 81 atoms): 18 to 415 s each on 16 vCPUs (AMD EPYC).", "r²SCAN+rVV10 single point on a slab, with a search for lower electronic states, 2 runs (64 to 81 atoms): 114 to 115 s each on 16 vCPUs (AMD EPYC).", "optB88-vdW single point on a slab, with a search for lower electronic states, 2 runs (64 to 81 atoms): 35 to 98 s each on 16 vCPUs (AMD EPYC, Intel Xeon).", "RPBE single point on a slab, with a search for lower electronic states, 2 runs (64 to 81 atoms): 31 to 54 s each on 16 vCPUs (AMD EPYC).", "rev-vdW-DF2 force constants of an adsorbate by finite differences in the DFT code, 3 runs (81 atoms): 424 to 797 s each on 16 vCPUs (AMD EPYC, Intel Xeon)."]}